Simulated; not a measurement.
{"formula": "NaBaLaBr6", "space_group": "P-31c", "property": "relaxed structure and formation energy", "method": {"name": "r²SCAN+rVV10", "program": "dft"}, "notes": ["A learned potential took the relaxation's first steps, and DFT finished it. No distortion of lower symmetry was looked for, except any that an order of spins or orbitals brings, so the crystal may be unstable against one.", "The hull is built from a list of measured and predicted phases of these elements, in the same method. Most of those were relaxed by a learned potential and then loosely by DFT, which in a few left the potential's cell as it was.", "The formation energy is relative to bcc Na, bcc Ba, double hcp La and solid Br₂.", "Our list of phases has no other structure of this formula, so none was compared.", "The gap of a halide in r²SCAN+rVV10 is typically 25 to 35% too narrow, by our tests."], "values": {"formation_energy_eV_per_atom": -2.187, "energy_above_hull_meV_per_atom": 87, "cohesive_energy_eV_per_atom": 4.02, "band_gap_eV": 4.47, "gap_is_direct": true, "least_direct_gap_eV": 4.47, "density_g_per_cm3": 3.87, "volume_Å3_per_atom": 37.11, "magnetic_order": "none", "dimensions_of_bonding": 3, "is_polar": false, "nearest_neighbours_Å": {"Na–Br": 2.92, "La–Br": 2.94, "Ba–Br": 3.21}, "neighbours": {"Na": "6 Br at 2.92 Å [NaBr₆ octahedron, angles 85 to 94°]", "Ba": "6 Br at 3.21 Å [BaBr₆ octahedron]", "La": "6 Br at 2.94 Å [LaBr₆ octahedron, angles 85 to 94°]", "Br": "1 Na at 2.92 Å, 1 La at 2.94 Å and 1 Ba at 3.21 Å"}, "lowest_mixture_of_other_formulas": [{"formula": "LaBr3", "space_group": "P6_3/m", "share_of_atoms": 0.444, "formation_energy_eV_per_atom": -2.301, "structure_is_from": "the Materials Project"}, {"formula": "BaBr2", "space_group": "Pnma", "share_of_atoms": 0.333, "formation_energy_eV_per_atom": -2.556, "structure_is_from": "the Materials Project"}, {"formula": "NaBr", "space_group": "Fm-3m", "share_of_atoms": 0.222, "formation_energy_eV_per_atom": -1.8, "structure_is_from": "the Materials Project"}], "energy_above_that_mixture_meV_per_atom": 87}, "structure": {"cell": {"a": 7.496, "c": 13.727}, "sites": [["Na", "2c", "1/3", "2/3", 0.25], ["Ba", "2b", 0, 0, 0], ["La", "2d", "2/3", "1/3", 0.25], ["Br", "12i", -0.0018, 0.3573, 0.6284]], "relaxed_in": "r²SCAN+rVV10", "before_relaxation": {"source": "a calculated one from the Alexandria database", "space_group": "P-31c", "cell": {"a": 7.656, "c": 14.023}, "sites": [["Na", "2c", "1/3", "2/3", 0.25], ["Ba", "2b", 0, 0, 0], ["La", "2d", "2/3", "1/3", 0.25], ["Br", "12i", 0.0058, 0.3565, 0.6313]]}}, "notes_on_the_results": {"notes": ["Through its 6 Br, Na shares edges with 3 La, and corners with 6 Ba. Through its 6 Br, Ba shares corners with 6 Na and 6 La. Through its 6 Br, La shares edges with 3 Na, and corners with 6 Ba.", "No moments survive from a start with parallel spins.", "The band gap is direct, at a point near k = (0.22, 0, 0). The conduction bands are as low at M, to within 0.01 eV. Here k is in the reciprocal axes of the conventional cell."], "on_the_method": {"known_error": "On compounds with a large volume per atom in our tests, it missed measured formation enthalpies by 0.06 eV per atom and volumes by 1.7% on average. Its competing phases and elements may have used any of our builds. Put on one zero, their energies agreed within 0.13 meV per atom in nine of ten, but about one magnetic run in fifty ended in another state."}}, "run_times": {"relaxation_and_ground_state": ["The learned potential PET-MAD, first guess at the structure, which DFT may not use (18 atoms): 13 s on 4 vCPUs (AMD EPYC).", "r²SCAN+rVV10 single point (18 atoms, 18 k-points, spin-polarised): 38 s on 4 vCPUs (Intel Xeon).", "r²SCAN+rVV10 relaxation, 2 runs (18 atoms): 10 s (75 k-points, 2 steps) and 21 s (18 k-points, 6 steps) on 16 vCPUs (Intel Xeon).", "r²SCAN+rVV10 single point with band energies, 2 runs (18 atoms, 18 k-points): 14 s (bands at 19 k-points) and 16 s (bands at 30 k-points) on 16 vCPUs (Intel Xeon).", "Together these used 20 vCPU-minutes."]}}